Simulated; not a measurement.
{"formula": "TlCoFe2Br8", "space_group": "P1", "property": "band gap", "method": {"name": "HSE06, without phonons or spin–orbit coupling, but for the values that name the coupling", "program": "dft", "known_error": "In our tests on 44 magnetic insulators of 3d metals, HSE06 missed the measured gap, mostly an edge of absorption, by 0.7 eV on average, and was usually too wide."}, "notes": ["The least direct gap is taken within one spin.", "That is with the moments along c, and is only an estimate, since a magnet's band edges may be other states in the two methods.", "Coordinates of k are in the reciprocal axes of the conventional cell.", "The remaining notes are on the crystal's structure and ground state.", "r²SCAN+U+rVV10 can choose the wrong magnetic order, or give one to a crystal that really has none.", "With a U, an order of the d orbitals can distort a crystal far more than it really does."], "caution": "The crystal's structure or ground state is in some doubt; see the notes after the results.", "structure": {"cell": {"a": 6.427, "b": 6.468, "c": 9.356, "alpha": 83.37, "beta": 84.04, "gamma": 70.02}, "sites": [["Tl", "1a", 0, 0, 0], ["Co", "1a", 0.0162, 0.9589, 0.4781], ["Fe", "1a", 0.3786, 0.3281, 0.2683], ["Fe", "1a", 0.6195, 0.5623, 0.6956], ["Br", "1a", 0.2251, 0.6844, 0.6947], ["Br", "1a", 0.2454, 0.1946, 0.5021], ["Br", "1a", 0.2703, 0.7393, 0.2788], ["Br", "1a", 0.3468, 0.2488, 0.029], ["Br", "1a", 0.7149, 0.6278, 0.9144], ["Br", "1a", 0.7319, 0.1719, 0.6873], ["Br", "1a", 0.7648, 0.7153, 0.4832], ["Br", "1a", 0.7915, 0.2377, 0.2842]], "relaxed_in": "r²SCAN+U+rVV10 (U = 2.3 eV on Co and 2.5 eV on Fe)", "starting_structure": "a calculated one from the Alexandria database"}, "values": {"band_gap_eV": 1.59, "gap_type": "indirect, but nearly direct", "valence_top_at": "zone-boundary point k = (0, 0.5, 0.5)", "conduction_bottom_at": "zone-boundary point k = (0.5, 0.5, 0.5)", "least_direct_gap_eV": 1.61, "least_direct_gap_at": "zone-boundary point k = (0, 0.5, 0.5)", "band_gap_with_spin_orbit_eV": 1.58, "sizes_of_the_largest_moments_within_atomic_spheres_μB": {"Fe": 3.9, "Co": 2.63, "Br": 0.16}}, "ground_state": {"method": "r²SCAN+U+rVV10", "program": "dft", "energy_above_hull_meV_per_atom": 80, "band_gap_eV": 1.05, "band_gap_with_spin_orbit_eV": 1.04, "magnetic_order": "ferrimagnetic", "kind_of_order_is_decided_in_this_method": false}, "notes_on_the_results": {"notes": ["Both edges belong to the minority spin.", "The gap with spin–orbit coupling is HSE06's, less the 0.01 eV that the coupling takes from the gap in r²SCAN+U+rVV10 on this structure.", "The remaining notes are on the crystal's structure and ground state.", "The crystal's relaxation began in space group C2/m with 12 atoms in the primitive cell, and didn't keep that symmetry.", "The magnetic order is undecided, since the lowest states are too close to rank with confidence."]}, "run_times": {"this_property": ["HSE06 single point with band energies (12 atoms, 24 k-points, bands at 5 k-points, spin-polarised): 2.7 min on 16 vCPUs (Intel Xeon)."]}}